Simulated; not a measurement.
{"formula": "Ba2Hf3Se8", "space_group": "C2/m", "property": "band gap", "method": {"name": "HSE06, without phonons or spin–orbit coupling, but for the values that name the coupling", "program": "dft", "known_error": "In our tests on 150 semiconductors to which it gave 1 to 4 eV, HSE06 missed the measured gap by 0.3 eV on average, and was up to about 1 eV too narrow in ionic ones."}, "notes": ["The change that spin–orbit coupling makes to the gap is from HSE06 made self-consistent with it.", "In our tests on 16 gaps under 4 eV, HSE06 with the coupling was 0.2 eV narrower than measured on average, and it can be 1 eV narrower in an ionic crystal.", "Coordinates of k are in the reciprocal axes of the conventional cell."], "values": {"band_gap_eV": 2.07, "gap_type": "direct", "valence_top_at": "Γ", "conduction_bottom_at": "Γ", "least_direct_gap_eV": 2.07, "band_gap_with_spin_orbit_eV": 1.94, "gap_type_with_spin_orbit": "indirect, but nearly direct", "least_direct_gap_with_spin_orbit_eV": 1.96}, "structure": {"cell": {"a": 15.482, "b": 7.836, "c": 6.819, "beta": 107.66}, "sites": [["Ba", "4i", 0.2588, 0, 0.8266], ["Hf", "2a", 0, 0, 0], ["Hf", "4h", 0, 0.2612, 0.5], ["Se", "4i", 0.1001, 0, 0.3955], ["Se", "4i", 0.3896, 0, 0.5417], ["Se", "8j", 0.0988, 0.238, 0.8941]], "relaxed_in": "r²SCAN+rVV10", "starting_structure": "a calculated one from the Alexandria database"}, "ground_state": {"method": "r²SCAN+rVV10", "program": "dft", "energy_above_hull_meV_per_atom": 75, "band_gap_eV": 1.61, "band_gap_with_spin_orbit_eV": 1.5, "magnetic_order": "none"}, "notes_on_the_results": {"notes": ["The valence bands are as high at a point near k = (0.6, 0, −0.05), to within 0.01 eV."]}, "run_times": {"this_property": ["HSE06 single point with band energies, 2 runs (13 atoms): 20 s (12 k-points, bands at 2 k-points) and 45 s (30 k-points, bands at 8 k-points) on 16 vCPUs (AMD EPYC).", "HSE06+SOC single point with band energies (13 atoms, 12 k-points, bands at 2 k-points): 94 s on 32 vCPUs (AMD EPYC).", "Together these used 67 vCPU-minutes."]}}